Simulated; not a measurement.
{"formula": "Pt3Se4", "space_group": "R-3m", "property": "electric field gradients and quadrupole couplings", "method": {"name": "r²SCAN+rVV10", "program": "dft", "known_error": "In our tests on 74 crystals, 83 quadrupole couplings of various elements lay typically 10% from the measured ones, and within 25% four times in five, though small ones can be far off."}, "notes": ["The gradients are for atoms at rest. Vzz is the tensor's principal value of largest size. A site's number counts its element's sites in the structure's order.", "Spin–orbit coupling is left out, which can move the gradients at and beside Pt. In our tests it moved some heavy elements' by next to nothing, and Bi's in Bi₂Se₃ by over half."], "caution": "Some of these results are doubtful; see the notes after them.", "values": {"sites": {"Pt1": {"Vzz_1e21_V_per_m2": null}, "Pt2": {"Vzz_1e21_V_per_m2": null}, "Se1": {"Vzz_1e21_V_per_m2": -5.55, "asymmetry": 0.0, "Vzz_axis": "along c"}, "Se2": {"Vzz_1e21_V_per_m2": -7.62, "asymmetry": 0.0, "Vzz_axis": "along c"}}}, "structure": {"cell": {"a": 3.741, "c": 34.63}, "sites": [["Pt", "3a", 0, 0, 0], ["Pt", "6c", 0, 0, 0.1436], ["Se", "6c", 0, 0, 0.296], ["Se", "6c", 0, 0, 0.4443]], "relaxed_in": "r²SCAN+rVV10", "starting_structure": "a calculated one from the Alexandria database"}, "ground_state": {"method": "r²SCAN+rVV10", "program": "dft", "energy_above_hull_meV_per_atom": 24, "magnetic_order": "none"}, "notes_on_the_results": {"notes": ["In 10²¹ V/m², Vzz comes out as +6.9 (asymmetry 0.00) at Pt1 and −0.48 (asymmetry 0.00) at Pt2. That isn't given as a value, since it's what is left of large parts that cancel, on which our codes have disagreed.", "By Löwdin's projections, Se1's p orbital along the axis of Vzz holds 1.46 electrons, and the two across it 1.41 each on average; Se2's p orbital along the axis of Vzz holds 1.48 electrons, and the two across it 1.39 each on average. These counts move charge from anions to cations, so they compare only between sites with like neighbours, and to about 0.03 electron. In our tests an imbalance of under 0.2 electron followed the gradient poorly."]}, "run_times": {"this_property": ["r²SCAN+rVV10 single point with electric field gradients, 2 runs (7 atoms): 8 s (1,568 k-points) and 12 s (3,456 k-points) on 16 vCPUs (AMD EPYC).", "r²SCAN+rVV10 single point (7 atoms, 784 k-points): 20 s on 4 vCPUs (AMD EPYC).", "Together these used 6.7 vCPU-minutes."]}}